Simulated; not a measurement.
{"formula": "MnTiO3", "space_group": "R-3", "property": "the phonon spectrum, its stability, and the vibrational entropy and zero-point energy", "method": {"name": "harmonic phonons, starting from the crystal as relaxed in r²SCAN+U (U = 1.7 eV on Mn and 1.4 eV on Ti)", "program": "dft", "settings": {"functional": "PBEsol"}, "run_in": "PBEsol", "as_run": ["The crystal was first relaxed again in that method, from 10.91 to 10.46 Å³ per atom. Its largest moment there is 3.81 μB, where r²SCAN+U gave 4.15.", "The LO–TO splitting is from Born charges and ε∞ found by perturbation theory with PBEsol."], "by_quantity": ["standard entropy: PBEsol, harmonic, at 298 K, on the crystal relaxed again in that", "heat capacity: PBEsol, harmonic, at constant volume, at 298 K, on the crystal relaxed again in that", "highest phonon at Γ without LO–TO splitting: PBEsol, harmonic, on the crystal relaxed again in that"], "in_general": "Force constants come from frozen waves, after relaxing the crystal again if the functional is another, and the LO–TO splitting from Born charges. Anharmonicity is left out, so a structure that heat keeps stable can have imaginary modes. Soft modes depend strongly on the cell, and therefore on the functional. Nine in ten simple crystals' entropies lie within 6% of measured ones (76 tests; CRC Handbook; Robie and Hemingway, 1995). The DFT code gives the forces and Born charges. Our own scripts find the force constants and frequencies at the calculated wavevectors. phonopy interpolates between them, and the scripts sum over its modes."}, "notes": ["Dispersion: every mode's frequency in cm⁻¹ along three lines from Γ, in the reciprocal axes of the conventional cell, up to the wave that doubles the primitive cell. A point with * is interpolated. At ζ = 0 the modes have the field of a long wave along that line."], "structure": {"cell": {"a": 5.143, "c": 14.29}, "sites": [["Mn", "6c", 0, 0, 0.1408], ["Ti", "6c", 0, 0, 0.3525], ["O", "18f", 0.015, 0.3775, 0.9227]], "relaxed_in": "r²SCAN+U (U = 1.7 eV on Mn and 1.4 eV on Ti)", "starting_structure": "a measured one from the Crystallography Open Database"}, "values": {"has_no_imaginary_phonon_by_PBEsol": true, "lowest_optical_phonon_at_Γ_(negative_if_imaginary)_by_PBEsol_in_cm⁻¹": 161, "highest_phonon_at_Γ_without_the_LO_shift_by_PBEsol_in_cm⁻¹": 630, "lowest_phonon_among_the_waves_that_double_the_cell_(negative_if_imaginary)_by_PBEsol_in_cm⁻¹": 94, "most_imaginary_phonon_(negative_or_0_if_there_is_none)_by_PBEsol_in_cm⁻¹": 0, "top_of_the_phonon_spectrum_by_PBEsol_in_cm⁻¹": 661, "mean_phonon_frequency_by_PBEsol_in_cm⁻¹": 341, "ratio_of_the_lowest_phonon_gap's_upper_edge_to_its_lower_(1_if_there_is_no_gap)_by_PBEsol": 1, "zero-point_energy_by_PBEsol_in_meV_per_atom": 63.4, "vibrational_entropy_at_298_K_by_PBEsol_in_J/(K·mol_of_atoms)": 18.8, "harmonic_heat_capacity_at_298_K_by_PBEsol_in_J/(K·mol_of_atoms)": 19.6}, "notes_on_the_results": {"notes": ["Harmonic phonons with PBEsol, by frozen waves at 4 distinct wavevectors, interpolated by phonopy from a superlattice that is at least 10 Å across. The crystal was first relaxed again in that method, from 10.91 to 10.46 Å³ per atom. Its largest moment there is 3.81 μB, where r²SCAN+U gave 4.15. The LO–TO splitting is from Born charges and ε∞ found by perturbation theory with PBEsol.", "Structure in PBEsol: {\"group\": \"R-3\", \"cell\": {\"a\": 5.072, \"c\": 14.084}, \"sites\": [[\"Mn\", \"6c\", 0, 0, 0.1437], [\"Ti\", \"6c\", 0, 0, 0.3529], [\"O\", \"18f\", 0.0166, 0.3706, 0.9212]]} Neighbours: Mn has 6 O (3 at 2.05 and 3 at 2.21 Å) [MnO₆ octahedron, angles 75 to 102°]. Ti has 6 O (3 at 1.88 and 3 at 2.08 Å) [TiO₆ octahedron, uneven bonds, angles 81 to 102°]. O has 2 Ti at 1.88 and 2.08 Å and 2 Mn at 2.05 and 2.21 Å. The shortest Mn–Ti distance is 2.95 Å, Ti–Ti 2.98 Å and Mn–Mn 3.00 Å.", "Stability: no mode is imaginary at the wavevectors that were calculated, and the interpolation finds none between them, though it can miss a weak instability to a uniform strain.", "At Γ the optical modes are at 161, 181 (×2), 207 (×2), 216, 231, 253 (×2), 279 (×2), 322 (×2), 348, 353, 391 (×2), 442 (×2), 456, 461, 494 (×2), 574 (×2), 605 and 630 cm⁻¹. That is without the field of a longitudinal wave, with which the highest is 654 cm⁻¹. The whole spectrum's top is 661 cm⁻¹.", "On the zone's boundary, where a wave doubles the cell, the lowest mode at each point is 94 cm⁻¹ at q = (0, 0, 3/2), 112 cm⁻¹ at q = (0, 1/2, 1) and 112 cm⁻¹ at q = (1/2, 0, 1/2). The softest has 47% of its kinetic energy on Ti, 31% on O and 23% on Mn, and moves the atoms mostly perpendicular to c. Ti moves furthest. Here q is in the reciprocal axes of the conventional cell.", "The spectrum has no gap wider than 6 cm⁻¹.", "The mean frequency is 341 cm⁻¹. By element it is 181 for Mn, 305 for Ti and 407 for O. At 298 K the root-mean-square displacement along one axis, averaged over all directions, is 0.080 Å for Mn, 0.068 Å for Ti and 0.079 Å for O.", "The zero-point energy is 63.4 meV per atom, and the vibrational free energy, with it, is 39 meV per atom at 298 K, −46 at 600 K and −214 at 1000 K. At 298 K the entropy is 18.8 and the heat capacity at constant volume 19.6 J/(K·mol of atoms), which is 79% of 3R. These leave out anharmonicity, thermal expansion and the spins' part.", "Along (ζ, 0, 0), ζ = 0: 0 (×3), 161, 181 (×2), 207, 211, 216, 231, 253 (×2), 279, 322 (×2), 326, 348, 353, 391, 436, 442 (×2), 456, 461, 494, 574 (×2), 605, 630, 644; ζ = 3/4*: 87, 115, 134, 151, 156, 180, 184, 202, 230, 241, 264, 267, 286, 311, 318, 326, 346, 355, 378, 388, 428, 440, 466, 504, 519, 534, 573, 588, 610, 657; ζ = 3/2: 112, 123, 133, 142, 151, 168, 173, 204, 224, 253, 267, 273, 292, 308, 310, 326, 354, 358, 378, 383, 427, 432, 465, 483, 542, 554, 557, 598, 636, 637.", "Along (ζ, ζ, 0), ζ = 0: as above; ζ = 1/3*: 118, 127, 134, 141, 143, 163, 176, 207, 218, 253, 282, 286, 298, 303, 315, 330, 342, 343, 368, 395, 420, 439, 449, 461, 528, 553, 581, 610, 633, 645; ζ = 1/2: 112, 123, 133, 142, 151, 168, 173, 204, 224, 253, 267, 273, 292, 308, 310, 326, 354, 358, 378, 383, 427, 432, 465, 483, 542, 554, 557, 598, 636, 637.", "Along (0, 0, ζ), ζ = 0: 0 (×3), 161, 181 (×2), 207 (×2), 231, 253 (×2), 279, 279 (×2), 322 (×2), 348, 353, 391 (×2), 442 (×2), 461, 494 (×2), 545, 574 (×2), 605, 654; ζ = 3/4*: 56 (×2), 124, 158 (×2), 161, 208 (×2), 220, 261 (×2), 268, 291 (×2), 329 (×2), 342, 352, 374 (×2), 447 (×2), 460, 507 (×2), 554, 564 (×2), 603, 655; ζ = 3/2: 94 (×2), 129 (×2), 156, 200, 208 (×2), 220, 228, 268 (×2), 301 (×2), 339 (×2), 340, 348, 355 (×2), 449 (×2), 460, 534 (×2), 541 (×2), 563, 600, 657."]}, "run_times": {"this_calculation": ["PBEsol single point, 13 runs (10 atoms, spin-polarised): from 5 s (98 k-points) to 68 s (6×6×6 k-mesh) on 4 vCPUs, summing to 7.2 min.", "PBEsol single point, 37 runs (20 atoms, 108 k-points, spin-polarised): 16 to 43 s each on 16 vCPUs, summing to 14 min.", "PBEsol relaxation (10 atoms, 98 k-points, spin-polarised, 7 steps): 61 s on 4 vCPUs (Intel Xeon).", "PBEsol single point with band energies (10 atoms, 432 k-points, bands at 91 k-points, spin-polarised): 8 s on 16 vCPUs (AMD EPYC).", "PBEsol single point with band energies, 2 runs (10 atoms, 432 k-points, spin-polarised): 21 s (bands at 30 k-points) and 22 s (bands at 52 k-points) on 4 vCPUs (AMD EPYC).", "PBEsol DFPT permittivity and Born charges with their ground state (10 atoms, 6×6×6 k-mesh, 6×6×6 k-mesh for the field's response in a reduced basis, spin-polarised): 1.8 min on 16 vCPUs (AMD EPYC).", "phonopy, phonon spectrum and thermal properties from given force constants (10 atoms): 5 s on 4 vCPUs (AMD EPYC).", "phonopy, phonon dispersion from given force constants (10 atoms): 2 s on 4 vCPUs (AMD EPYC).", "Together these used 4.9 vCPU-hours."]}}